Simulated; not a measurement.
{"formula": "MgZn7Se8", "space_group": "F-43m", "property": "point defect", "of": {"defect": "Ti on Mg's site"}, "method": {"name": "r²SCAN supercell at one k-point, searched from several starting structures in PBEsol, corrected for its size, and set against HSE06's band edges, with the energies of the states that are stable or nearly so from a larger supercell of 128 atoms", "program": "VASP 6.6.1, with our DFT code for the band edges and the permittivity, and pydefect 0.10.1 for the correction", "known_error": "Twenty-nine levels of Ti to Cu, nearly all in tetrahedral semiconductors, were 0.2 eV from measured ones on average, but both in gaps of over 3.5 eV were 0.8 too high; formation energies were 0.5 eV off for Schottky and Frenkel pairs, nearly all in halides, and a like calculation of neutral oxygen vacancies was 0.8 eV off; those tests had no larger supercell. This method failed a later check on 3d metals on a host atom's site, though it would have passed without the cases in Ge. It missed 8 of 35 measured levels, and we allowed at most a fifth. With each missed one put at a band edge, it was off by 19% of the gap on average, and a guess of mid-gap by 23%. That leaves out 10 more, which it hadn't been run for. Of the 19 in hosts other than Ge it missed 1, and was off by 10%, against that guess's 24%."}, "notes": ["Charges from +2 to 0 were calculated, in a supercell of 64 atoms whose images lie 11.4 Å apart. There, at one mean-value k-point, away from Γ, VASP relaxed ten defect structures with PBEsol, and then, with r²SCAN, the best at each charge that the defect held. A relaxation stops, often at its first step in the second functional, once it is predicted to gain under 4 meV more in the first or 8 meV in the second, and that gain is counted. One that runs out of steps may have up to 50 meV left. The size correction (after Kumagai and Oba) uses a static permittivity of 9.1.", "Each charge's spin was chosen at a k-point that splits degenerate levels, and in PBEsol unless another came close there, so a higher one may be the true one. Only the nearest neighbours are listed, so longer bonds may be left out. HSE06 often makes so wide a gap too narrow, by a few tenths of an eV or, in the widest, by over 2 eV, so levels may lie further from one edge or both than is given, and one just inside the true gap may be missed. The edges' error also passes into the formation energies of charged states, and of those with a shallow or localised carrier.", "The remaining notes are on the crystal's structure and ground state.", "The gap in r²SCAN is typically 20 to 30% too narrow, by our tests."], "caution": "Some of these results are doubtful; see the notes after them.", "values": {"host_band_gap_eV": 2.49, "stable_charges": [2, 1, 0], "further_charges_may_be_stable": true, "transition_levels": [{"charges": "+2/+1", "above_valence_band_eV": 0.79, "below_conduction_band_eV": 1.7}, {"charges": "+1/0", "above_valence_band_eV": 1.63, "below_conduction_band_eV": 0.86}], "formation_energy_with_fermi_level_at_valence_band_top_eV": {"+2": -1.38, "+1": -0.59, "0": 1.03}, "formation_energy_with_fermi_level_in_mid_gap_eV": 0.65, "growth_for_these_energies": {"favours_the_defect": "most", "chemical_potentials_from_elements_at_0_K_eV": {"Ti": -0.94, "Mg": -1.26}, "in_equilibrium_with": ["the phases into which the crystal would decompose, in its place", "solid MgSe from the Materials Project", "solid ZnSe from the Materials Project", "solid Ti₃Se₄ from the Materials Project", "solid TiZn₁₆ from the Materials Project"]}, "unpaired_electrons": {"+2": 0, "+1": 1, "0": 2}, "capture_of_a_carrier": {"charge_before": 0, "captures": "hole", "zero_phonon_line_eV": 1.63, "relaxation_energy_eV": 0.34, "mean_phonon_energy_meV": 24, "huang_rhys_factor": 14.2, "classical_barrier_to_nonradiative_capture_eV": 1.2, "emission_peak_if_radiative_eV": 1.29, "emission_width_at_300_K_eV": 0.33}}, "structure": {"cell": {"a": 11.402}, "sites": [["Mg", "4a", 0, 0, 0], ["Zn", "4b", 0.5, 0.5, 0.5], ["Zn", "24g", 0, 0.25, 0.25], ["Se", "16e", 0.128, 0.128, 0.128], ["Se", "16e", 0.6251, 0.6251, 0.6251]], "relaxed_in": "r²SCAN", "starting_structure": "an ordered model of a disordered alloy, made by putting other elements into a structure from the Materials Project or the Crystallography Open Database and relaxing it with the learned potential PET-OMat"}, "ground_state": {"method": "r²SCAN", "program": "our DFT code", "energy_above_hull_meV_per_atom": 9, "magnetic_order": "none"}, "notes_on_the_results": {"notes": ["Aligned by the mean electrostatic potential, HSE06's valence-band top lies 0.33 eV below r²SCAN's, and its conduction-band bottom 0.20 eV above r²SCAN's, whose gap is 1.95 eV with the supercell's settings. Unless it is said below, a deep level stays put while those edges move, so its depth changes by that edge's shift.", "With r²SCAN, VASP also relaxed the states that are stable or nearly so in a larger supercell, of 128 atoms whose images lie 16.1 Å apart, and corrected them likewise. That changed their energies by +0.10 eV at +2, +0.03 eV at +1 and 0.00 eV at 0. The results include those changes, while the structures, the relaxation that follows a capture and any other state's energy are the first cell's. Counting from the valence-band top, the first cell alone gave (+2/+1) at 0.86 eV; (+1/0) at 1.66 eV.", "At a charge of +2, it has 4 Se at 2.44 Å, where Mg had 4 Se at 2.53 Å. At a charge of +1, with one unpaired electron and 89% of the atoms' spin on one Ti, it has 4 Se at 2.49 Å, where Mg had 4 Se at 2.53 Å. At a charge of 0, with two unpaired electrons and 92% of the atoms' spin on one Ti, it has 4 Se at 2.58 Å, where Mg had 4 Se at 2.53 Å.", "These energies put the crystal 9 meV per atom above its competing phases of other formulas, which is within the functional's error, so it is taken as level with them, which narrows the chemical potentials' range or fixes them.", "At a charge of 0 the defect can capture a hole from the valence-band top, which frees 1.63 eV. The atoms then move, by 2.1 amu^½ Å in mass-weighted distance, and give 0.34 eV to phonons, so the emission peaks at 1.29 eV. Of that relaxation, 0.09 eV is the correction for the cell's size, mostly for the ions' polarisation beyond it. The motion and its forces are only those within the cell. By the forces that set off that motion, the phonons' mean energy is 24 meV, and so the Huang–Rhys factor is 14. That makes the band 0.21 eV wide at half its height in the cold, and 0.33 eV at 300 K. The two states' parabolas cross 1.2 eV up, which is the classical barrier to capture without light. Any error in HSE06's gap passes into these energies. Stiff modes rule the phonons' mean energy, so the Huang–Rhys factor is a lower bound. This isn't the light of a transition within Ti's own d or f shells, which wasn't calculated. In our tests in GaN, this method's emission peaks were 0.15 to 0.9 eV too low.", "Where Ti has a partly filled d or f shell, its levels are less sure, since r²SCAN misplaces such a shell. No run was made at a negative charge, since the search stops where PBEsol shows no level of the defect's own for more electrons, so such a state isn't ruled out.", "With the Fermi level less than 0.69 eV above the valence-band top its energy is below zero, so it would form until it had pushed the Fermi level back.", "The functionals r²SCAN, HSE06 and DD-RSH-CAM agree that this defect can turn positive (a donor level), and that it is stable at a charge of +2, +1 and 0. A level counts here however deep it is, and needn't dope the crystal. Further charges may be stable in each. Of the levels that can be compared, (+2/+1) differs most: r²SCAN, HSE06 and DD-RSH-CAM put it 32%, 16% and 2% of the way up their gaps, and differ by 30% of the gap. These results aren't independent: each hybrid starts from r²SCAN's structures and spins and tries no other charge, and r²SCAN takes HSE06's band edges.", "Across a series of dopants on Mg's site in this crystal, r²SCAN and HSE06 agree on the trend of the levels that both give as values. Among 6 dopants, 12 pairs of those levels have the same charges and lie at least 5% of the gap apart in some functional, and both put 12 of these pairs in the same order. That leaves out any level that one of them doesn't settle, on which they may agree less. On whether a dopant can turn positive, negative, both or neither anywhere in the gap, they agree for 6 of the 6 whose stable charges both give. DD-RSH-CAM has too few of those levels to be compared."]}, "run_times": {"this_property": ["Our DFT code, r²SCAN single point (16 atoms, 3×3×3 k-mesh): 11 s on 4 vCPUs (AMD EPYC).", "Our DFT code, HSE06 single point with band energies (16 atoms, 3×3×3 k-mesh, bands at 1 k-point): 47 s on 16 vCPUs (AMD EPYC).", "Our DFT code, r²SCAN single point with band energies (16 atoms, 4×4×4 k-mesh, bands at 4 k-points): 15 s on 4 vCPUs (AMD EPYC).", "Our DFT code, r²SCAN DFPT Γ-point phonons, permittivity and Born charges with their ground state (16 atoms, 4×4×4 k-mesh, further k-points of its own for the field's response): 81 s on 16 vCPUs (AMD EPYC).", "pydefect, finite-size charge corrections, 11 runs: 2 to 3 s each on 4 vCPUs (AMD EPYC), summing to 24 s.", "Its runs, timed or not, include those on the perfect crystal, and any on an element, but not those behind its hull of competing phases."]}}